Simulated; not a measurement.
{"formula": "Yb2RhIrO6", "space_group": "C2/m", "property": "orbital make-up of the electronic states", "method": {"name": "r²SCAN, with Löwdin's projections of the states", "program": "our DFT code", "known_error": "In our tests on 61 crystals, our DFT code and VASP agreed within 0.05 eV on a centre and 1 point on a share nine times in ten, but another choice of orbitals often changes a share by 10 to 60% of itself, and typically moves a centre by 0.1 eV, or by 0.3 for an early metal's d and 0.7 for a metal's p."}, "notes": ["Our DFT code projects the states on free atoms' orbitals, made orthogonal by Löwdin's method, and our own script averages over energy, so counts and shares are approximate.", "A shell's centre is the mean energy of the middle 80% of its filled states, over all its element's atoms, and its marks are the means around their 10% and 90% points. Its count includes its share of the bonds, so a formally empty shell has one too.", "What a shell has below the lowest energy that is counted, as in the 2s bands of N, O and F, is left out, so its count can be short.", "Energies are from the Fermi level, and states are counted down to −12 eV. A shell may have gaps between its marks, so its centre is a mean and needn't be a level. Weight in a distant band can pull a mark far out, and the centre too.", "Densities of states are of both spins, and are converged to about 5%, except beside narrow peaks and in dips. Those at the Fermi level are averaged over about 0.1 eV, so beside a steep edge they take in its tail.", "The rest of the states lies in shells that aren't named, such as most elements' outer s, or in no orbital, as between the atoms. Most metals' empty p shells aren't projected on, so their neighbours' counts and shares take in part of that weight.", "The d shell of Yb is wide enough to take in part of the neighbours' states, so its weight in the filled states and at the Fermi level can be too high.", "These states are calculated without spin–orbit coupling, which would split Ir 5d and Yb 4f.", "The remaining notes are on the crystal's structure and ground state.", "r²SCAN binds trivalent Yb too weakly, by about 0.6 eV for each Yb atom beyond its usual error, and divalent YbCl₂ by 0.4, in our tests against measurement. It also puts Yb's filled 4f levels too high, which narrows the gap of a compound of divalent Yb or closes it.", "r²SCAN can give a metal moments that are too large, or that the real one lacks, and can choose the wrong order."], "caution": "The crystal's structure or ground state is in some doubt; see the notes after the results.", "values": {"filled_shells": {"Yb 5d": {"electrons_per_atom": 1.1, "centre_eV": -5.06, "lower_mark_eV": -7.2, "upper_mark_eV": -2.0}, "Yb 4f": {"electrons_per_atom": 13.3, "centre_eV": -1.64, "lower_mark_eV": -2.5, "upper_mark_eV": -0.8}, "Rh 4d": {"electrons_per_atom": 7.3, "centre_eV": -2.96, "lower_mark_eV": -6.5, "upper_mark_eV": -0.7}, "Ir 5d": {"electrons_per_atom": 7.0, "centre_eV": -3.26, "lower_mark_eV": -7.1, "upper_mark_eV": -0.5}, "O 2p": {"electrons_per_atom": 4.9, "centre_eV": -4.66, "lower_mark_eV": -7.0, "upper_mark_eV": -1.8}}, "states_at_the_fermi_level_per_eV_per_atom": 0.74, "mean_states_per_eV_per_atom_in_ranges_from_the_fermi_level": {"−1.5 to 0 eV": 1.06, "−0.3 to 0 eV": 0.41, "0 to 0.3 eV": 0.63, "0 to 1.5 eV": 0.15}, "shares_at_the_fermi_level_percent": {"Yb 4f": 79, "Ir 5d": 9, "O 2p": 8, "Rh 4d": 2, "Yb 5d": 1, "the rest": 1}, "states_at_the_fermi_level_per_eV_per_atom_of_its_element": {"Yb 5d": 0.029, "Yb 4f": 2.92, "Rh 4d": 0.17, "Ir 5d": 0.67, "O 2p": 0.094}}, "structure": {"cell": {"a": 9.578, "b": 3.198, "c": 7.226, "beta": 90.3}, "sites": [["Yb", "4i", 0.2476, 0, 0.7545], ["Rh", "2a", 0, 0, 0], ["Ir", "2c", 0, 0, 0.5], ["O", "4i", 0.0921, 0, 0.2515], ["O", "4i", 0.3651, 0, 0.0506], ["O", "4i", 0.3681, 0, 0.4502]], "relaxed_in": "r²SCAN", "starting_structure": "a guess, made by putting other elements into another crystal's structure, and relaxing or resizing it with learned potentials"}, "ground_state": {"method": "r²SCAN", "program": "our DFT code", "energy_above_hull_meV_per_atom": 53, "magnetic_order": "ferromagnetic", "kind_of_order_is_decided_in_this_method": false}, "notes_on_the_results": {"notes": ["Within 1.5 eV of the Fermi level the density of states, per eV and atom and averaged over about 0.1 eV, is highest (2.35) at −0.90 eV. It stays above half of that from −1.13 to −0.73 eV. Unaveraged, it is under 0.002, as in a gap or a very light band, from about +0.36 to +1.21 eV.", "The remaining notes are on the crystal's structure and ground state.", "The magnetic order is undecided, since the lowest states are too close to rank with confidence.", "With an open 4f shell on Yb, the crystal may really have a gap: in our tests r²SCAN left none in NaYbS₂, to which HSE06 gave 2.2 eV."]}, "run_times": {"this_property": ["Our DFT code, r²SCAN single point with density of states (10 atoms, 720 k-points, 4,356-point k-mesh for the density of states, spin-polarised): 5.7 min on 16 vCPUs (AMD EPYC)."]}}